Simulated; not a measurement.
{"formula": "C5H12O4", "space_group": "I-4", "property": "spin–orbit splittings at the band edges", "method": {"name": "r²SCAN with spin–orbit coupling", "program": "dft", "known_error": "In our tests on 11 semiconductors with no atom heavier than tellurium, r²SCAN's split-off energies were typically 5% under the measured ones (in Carrier and Wei, arXiv:cond-mat/0403409), while its gaps are usually too narrow, and its spin splittings have had only one test against measurement (Sakano et al., arXiv:1205.3005)."}, "notes": ["The bands, and so the gap, were made self-consistent with spin–orbit coupling, with no atom moved.", "Coordinates of k are in the reciprocal axes of the conventional cell.", "The remaining notes are on the crystal's structure and ground state.", "In a crystal of molecules, the gap in r²SCAN+rVV10 was typically 35 to 45% narrower than by G₀W₀ in our tests."], "values": {"r²SCAN_gap_without_the_coupling_eV": 5.73, "r²SCAN_gap_with_the_coupling_eV": 5.73, "valence_top_at": "near k = (0.08, 0.42, 0)", "conduction_bottom_at": "Γ", "valence_spin_splitting_meV": 4, "conduction_spin_splitting_meV": 0, "conduction_spin_splitting_coefficient_α_eV_Å": "under 0.05"}, "structure": {"cell": {"a": 6.014, "c": 8.317}, "sites": [["C", "2a", 0, 0, 0], ["C", "8g", 0.1229, 0.165, 0.1081], ["H", "8g", 0.0028, 0.2537, 0.1831], ["H", "8g", 0.0757, 0.7638, 0.8115], ["H", "8g", 0.1072, 0.2287, 0.495], ["O", "8g", 0.1735, 0.742, 0.4829]], "relaxed_in": "r²SCAN+rVV10", "starting_structure": "a measured one from the Crystallography Open Database"}, "ground_state": {"method": "r²SCAN+rVV10", "program": "dft", "energy_above_hull_meV_per_atom": 160, "magnetic_order": "none"}, "notes_on_the_results": {"notes": ["Without the coupling, neither edge is a threefold level that lies clear of the other bands, so no split-off energy is given.", "Spins at the valence edge: the band's two branches lie 4.4 meV apart. The edge is a valley away from the k-points at which time reversal makes them meet, so it has no linear coefficient.", "Spins at the conduction edge: the band's two branches lie within 1 meV of each other. Near Γ they have no splitting that is linear in k, or one with a coefficient under 0.05 eV Å."]}, "run_times": {"this_property": ["r²SCAN single point, 2 runs (21 atoms): 7 s (4×4×4 k-mesh) and 12 s (288 k-points) on 4 vCPUs (AMD EPYC).", "r²SCAN single point with band energies (21 atoms, 4×4×4 k-mesh, bands at 76 k-points): 7 s on 16 vCPUs (AMD EPYC).", "r²SCAN single point with band energies (21 atoms, 4×4×4 k-mesh, bands at 13 k-points): 8 s on 4 vCPUs (AMD EPYC).", "r²SCAN+SOC single point with band energies (21 atoms, 4×4×4 k-mesh, with a search for the band edges over many further k-points): 13 s on 16 vCPUs (AMD EPYC).", "Together these used 7.1 vCPU-minutes."]}}